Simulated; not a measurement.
{"formula": "AmPN3", "space_group": "C222_1", "property": "plasma frequency and Fermi velocity", "method": {"name": "r²SCAN", "program": "The DFT code and BoltzTraP2 26.3.1", "known_error": "In our tests on 28 metals, its plasma frequencies missed the measured ones by 13% in the median and were mostly too high, most of all in the magnets Fe and FeSn, at 1.7 and 2.6 times the measured."}, "notes": ["BoltzTraP2 interpolated the bands from 678 irreducible k-points. The sums over the Fermi surface are at 300 K, without spin–orbit coupling. The plasma frequency is Drude's, unscreened. All electrons are taken to have one mean free path λ, which isn't calculated. Correlations that make electrons heavier are left out.", "In reality an actinide's 5f bands are much changed by spin–orbit coupling and by correlation, which are left out, so these figures are only a rough guide wherever those bands reach the Fermi level.", "These are the figures of the magnetic order that is given, and can change much with that order.", "The remaining notes are on the crystal's structure and ground state.", "Rough estimates, from structures that learned potentials relaxed, put some other structures of this formula higher, and DFT didn't calculate them.", "Nearly all the compounds of Am from which the hull is built are copies of like elements' compounds, so a missing competing phase is likelier than usual.", "A partly filled 5f shell has several states in r²SCAN, and a calculation can end in one that is up to 0.1 eV per atom above the lowest, with another gap and another ranking of the magnetic orders. In our tests, r²SCAN's volumes for metals with moments on americium ran from 4 to 15% too large. In our tests against measurement, r²SCAN bound trivalent americium too weakly, by about 0.8 eV for each Am atom, and tetravalent by 0.4. So it can make americium divalent where it really isn't.", "The ground state's moments on americium are the spins alone, without the orbital moments that spin–orbit coupling brings. In trivalent americium, the usual kind, the orbital moment cancels the spin, so americium may really have no moment.", "DFT can miss strong correlation in the 5f bands of americium, so the real states at the Fermi level may be quite different.", "r²SCAN can give a metal moments that are too large, or that the real one lacks, and can choose the wrong order."], "caution": "Some of these results are doubtful; see the notes after them.", "values": {"plasma_frequency_eV": 0.33, "rms_fermi_velocity_1e5_m_per_s": 0.88, "resistivity_times_mean_free_path_1e-16_ohm_m2": 445, "lowest_plasma_frequency_eV": 0.19, "highest_plasma_frequency_eV": 0.38, "resistivity_times_mean_free_path_along_best_axis_1e-16_ohm_m2": 327, "resistivity_times_mean_free_path_along_worst_axis_1e-16_ohm_m2": 921, "spin_polarisation_of_current_percent": 100}, "structure": {"cell": {"a": 5.136, "b": 11.923, "c": 4.312}, "sites": [["Am", "4b", 0, 0.1641, 0.25], ["P", "4b", 0, 0.4195, 0.25], ["N", "4a", 0.6563, 0, 0], ["N", "8c", 0.2225, 0.3337, 0.3645]], "relaxed_in": "r²SCAN", "starting_structure": "a guess, made by putting other elements into another crystal's structure, with its cell estimated from like compounds, by learned potentials and a fit to DFT's volumes"}, "ground_state": {"method": "r²SCAN", "program": "dft", "energy_above_hull_meV_per_atom": 59, "magnetic_order": "ferromagnetic"}, "notes_on_the_results": {"notes": ["The plasma frequency is 0.38 eV along a, 0.38 along c and 0.19 along b, with a root mean square of 0.33.", "The resistivity times λ is 327 × 10⁻¹⁶ Ω m² along c, 385 along a and 921 along b, with a harmonic mean of 445.", "The mean plasma frequency is 0.33 eV for the majority spin and 0.00 eV for the minority spin, which add in squares. In these sums the two spins have 0.07 and 0.00 states per eV and atom. With one relaxation time, the current's spin polarisation is 100%, in favour of the majority spin.", "A plasma frequency under 0.2 eV may be mostly the k-mesh's noise.", "In this method it has few carriers, whose number rests on a slight overlap of the bands, so these figures are only rough.", "The remaining notes are on the crystal's structure and ground state.", "The ground state's bands, in r²SCAN, touch or overlap only slightly, and that functional can close a real gap.", "Spin–orbit coupling takes the ground state's density of states at the Fermi level from 0.11 to 0.09 per eV per atom."]}, "run_times": {"this_property": ["r²SCAN single point with band energies, 5 runs (10 atoms, 1,152 k-points, spin-polarised): from 49 s (bands at 320 k-points) to 2.3 min (bands at 268 k-points) on 16 vCPUs, summing to 7.9 min.", "BoltzTraP2, band interpolation and Boltzmann transport, 3 runs (10 atoms, 5 bands): from 3 s (106 irreducible k-points) to 4 s (678 irreducible k-points) on 4 vCPUs (AMD EPYC), summing to 10 s.", "Together these used 2.1 vCPU-hours."]}}